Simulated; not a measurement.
{"formula": "CuScHfS4", "space_group": "Imma", "property": "point defect", "of": {"defect": "Nb on Hf's site"}, "method": {"name": "r²SCAN supercell at one k-point, searched from several starting structures in PBEsol, corrected for its size, and set against HSE06's band edges", "program": "VASP 6.6.1, with our DFT code for the band edges and the permittivity, and pydefect 0.10.1 for the correction"}, "notes": ["Charges from +1 to −3 were calculated, in a supercell of 56 atoms whose images lie 10.4 Å apart. There, at one mean-value k-point, away from Γ, VASP relaxed 19 defect structures with PBEsol, and then, with r²SCAN, the best at each charge that the defect held. A relaxation stops, often at its first step in the second functional, once it is predicted to gain under 4 meV more in the first or 8 meV in the second, and that gain is counted. One that runs out of steps may have up to 50 meV left. The size correction (after Kumagai and Oba) uses a static permittivity of 18 to 27 by axis, from our DFT code's perturbation theory with r²SCAN. That functional gives this crystal a direct gap of only 0.18 eV, so the permittivity is a rough one, from a coarse k-mesh that avoids the points of high symmetry.", "Where Nb has a partly filled d or f shell, its levels are less sure, since r²SCAN misplaces such a shell.", "Only the nearest neighbours are listed, so longer bonds may be left out.", "The remaining notes are on the crystal's structure and ground state.", "r²SCAN puts Cu's and Ag's filled d levels too high, so such a compound's gap is typically 0.6 to 1.1 eV too narrow, and can close."], "caution": "Some of these results are doubtful; see the notes after them.", "structure": {"cell": {"a": 7.343, "b": 7.343, "c": 10.401}, "sites": [["Cu", "4e", 0, 0.25, 0.6202], ["Sc", "4a", 0, 0, 0], ["Hf", "4c", 0.25, 0.25, 0.25], ["S", "8h", 0, 0.0076, 0.2493], ["S", "8i", 0.2442, 0.25, 0.0066]], "relaxed_in": "r²SCAN", "starting_structure": "a calculated one from the Alexandria database"}, "values": {"host_band_gap_eV": 0.9, "stable_charges": [1, 0], "transition_levels": [{"charges": "+1/0", "above_valence_band_eV": 0.61, "below_conduction_band_eV": 0.29}], "formation_energy_with_fermi_level_at_valence_band_top_eV": {"+1": -0.06, "0": 0.55, "-1": 1.58, "-2": 3.01}, "formation_energy_with_fermi_level_in_mid_gap_eV": 0.39, "growth_for_these_energies": {"favours_the_defect": "most", "chemical_potentials_from_elements_at_0_K_eV": {"Nb": -3.13, "Hf": -4.89}, "in_equilibrium_with": ["solid Sc₂S₃ from the Materials Project", "solid CuNb₂S₄ from our own calculations", "solid CuNbS₃ (structure by analogy)", "solid Cu₃NbS₄ from the Materials Project"]}, "unpaired_electrons": {"+1": 0, "0": 1}, "capture_of_a_carrier": {"charge_before": 0, "captures": "hole", "zero_phonon_line_eV": 0.61, "relaxation_energy_eV": 0.2, "mean_phonon_energy_meV": 34, "huang_rhys_factor": 6.0, "classical_barrier_to_nonradiative_capture_eV": 0.21, "emission_peak_if_radiative_eV": 0.41, "emission_width_at_300_K_eV": 0.26}}, "ground_state": {"method": "r²SCAN", "program": "our DFT code", "energy_above_hull_meV_per_atom": 0, "magnetic_order": "none"}, "notes_on_the_results": {"notes": ["Aligned by the mean electrostatic potential, HSE06's valence-band top lies 0.51 eV below r²SCAN's, and its conduction-band bottom 0.19 eV above r²SCAN's, whose gap is 0.20 eV with the supercell's settings. These values leave out spin–orbit coupling, which hardly changes the ground state's gap. Unless it is said below, a deep level stays put while those edges move, so its depth changes by that edge's shift.", "No negative state was found to be stable in the gap (though the crossing (0/−1) lies only 0.13 eV inside the conduction band).", "At a charge of +1, it has 6 S at 2.46 to 2.50 Å, where Hf had 6 S at 2.53 to 2.56 Å. At a charge of 0, with one unpaired electron and 74% of the atoms' spin on one Nb, it has 6 S at 2.49 to 2.55 Å, where Hf had 6 S at 2.53 to 2.56 Å.", "At a charge of 0 the defect can capture a hole from the valence-band top, which frees 0.61 eV. The atoms then move, by 1.3 amu^½ Å in mass-weighted distance, and give 0.20 eV to phonons, so the emission peaks at 0.41 eV. Of that relaxation, 0.10 eV is the correction for the cell's size, mostly for the ions' polarisation beyond it. The motion and its forces are only those within the cell. By the forces that set off that motion, the phonons' mean energy is 34 meV, and so the Huang–Rhys factor is 6.0. That makes the band 0.19 eV wide at half its height in the cold, and 0.26 eV at 300 K. The two states' parabolas cross 0.21 eV up, which is the classical barrier to capture without light. Any error in HSE06's gap passes into these energies. Stiff modes rule the phonons' mean energy, so the Huang–Rhys factor is a lower bound. This isn't the light of a transition within Nb's own d or f shells, which wasn't calculated. In our tests in GaN, this method's emission peaks were 0.15 to 0.9 eV too low.", "These numbers aren't settled, and are only for information. With the Fermi level at the valence-band top, the formation energy came out at 4.76 eV at a charge of −3.", "With the Fermi level less than 0.06 eV above the valence-band top its energy is below zero, so it would form until it had pushed the Fermi level back."], "on_the_method": {"known_error": "Twenty donors' levels were 0.15 eV from measured ones on average, but the seven deeper than 0.1 eV were 0.4 off and the worst 1.4; formation energies were 0.5 eV off for Schottky and Frenkel pairs, nearly all in halides, and a like calculation of neutral oxygen vacancies was 0.8 eV off."}}, "run_times": {"this_property": ["Our DFT code, r²SCAN single point (14 atoms, 3×3×3 k-mesh): 8 s on 4 vCPUs (Intel Xeon).", "Our DFT code, HSE06 single point, 2 runs (14 atoms, 4×4×4 k-mesh): 56 to 70 s each on 16 vCPUs (Intel Xeon).", "Our DFT code, HSE06 single point with band energies (14 atoms, 4×4×4 k-mesh, bands at 4 k-points): 2.4 min on 16 vCPUs (Intel Xeon).", "Our DFT code, r²SCAN single point with band energies (14 atoms, 4×4×4 k-mesh, bands at 4 k-points): 14 s on 4 vCPUs (Intel Xeon).", "Our DFT code, r²SCAN DFPT permittivity and Born charges with their ground state (14 atoms, 3×3×3 k-mesh): 2.5 min on 16 vCPUs (Intel Xeon).", "Our DFT code, r²SCAN DFPT Γ-point phonons with their ground state (14 atoms, 3×3×3 k-mesh): 11 min on 16 vCPUs (Intel Xeon).", "pydefect, finite-size charge corrections, 24 runs: 1 to 3 s each on 4 vCPUs (AMD EPYC), summing to 43 s.", "Its runs, timed or not, include those on the perfect crystal, and any on an element, but not those behind its hull of competing phases."]}}